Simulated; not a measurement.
{"formula": "C14H20Cl2N4O4", "space_group": "P-1", "property": "spin–orbit splittings at the band edges", "method": {"name": "r²SCAN with spin–orbit coupling", "program": "dft", "known_error": "In our tests on 11 semiconductors with no atom heavier than tellurium, r²SCAN's split-off energies were typically 5% under the measured ones (in Carrier and Wei, arXiv:cond-mat/0403409), while its gaps are usually too narrow, and its spin splittings have had only one test against measurement (Sakano et al., arXiv:1205.3005)."}, "notes": ["The bands, and so the gap, were made self-consistent with spin–orbit coupling, with no atom moved.", "The crystal has an inversion, which with time reversal keeps every level twofold, so no band's spins are split.", "Coordinates of k are in the reciprocal axes of the conventional cell.", "The remaining notes are on the crystal's structure and ground state.", "In a crystal of molecules, the gap in r²SCAN+rVV10 was typically 35 to 45% narrower than by G₀W₀ in our tests."], "structure": {"cell": {"a": 6.106, "b": 7.533, "c": 10.251, "alpha": 100.26, "beta": 89.11, "gamma": 115.36}, "sites": [["C", "2i", 0.0181, 0.4853, 0.3267], ["C", "2i", 0.0867, 0.3547, 0.9844], ["C", "2i", 0.1489, 0.6961, 0.0658], ["C", "2i", 0.2091, 0.3159, 0.6389], ["C", "2i", 0.2046, 0.8153, 0.4664], ["C", "2i", 0.2334, 0.548, 0.0482], ["C", "2i", 0.298, 0.8991, 0.1376], ["H", "2i", 0.1455, 0.623, 0.7356], ["H", "2i", 0.1523, 0.2406, 0.9746], ["H", "2i", 0.1591, 0.1798, 0.679], ["H", "2i", 0.1367, 0.8576, 0.5603], ["H", "2i", 0.2932, 0.3036, 0.5449], ["H", "2i", 0.2702, 0.2811, 0.2729], ["H", "2i", 0.284, 0.9454, 0.4184], ["H", "2i", 0.3391, 0.4425, 0.7092], ["H", "2i", 0.3415, 0.765, 0.4853], ["H", "2i", 0.4131, 0.5832, 0.0885], ["O", "2i", 0.1957, 0.4505, 0.3437], ["O", "2i", 0.3683, 0.2048, 0.244], ["N", "2i", 0.0057, 0.6542, 0.3818], ["N", "2i", 0.2062, 0.0209, 0.1794], ["Cl", "2i", 0.3913, 0.0306, 0.8344]], "relaxed_in": "r²SCAN+rVV10", "starting_structure": "a measured one from the Crystallography Open Database"}, "values": {"r²SCAN_gap_without_the_coupling_eV": 2.89, "r²SCAN_gap_with_the_coupling_eV": 2.89, "valence_top_at": "zone-boundary point k = (0.5, 0, 0)", "conduction_bottom_at": "near k = (0.21, −0.33, 0.29)", "valence_spin_splitting_meV": 0, "valence_spin_splitting_coefficient_α_eV_Å": 0, "conduction_spin_splitting_meV": 0, "conduction_spin_splitting_coefficient_α_eV_Å": 0}, "ground_state": {"method": "r²SCAN+rVV10", "program": "dft", "energy_above_hull_meV_per_atom": 317, "magnetic_order": "none"}, "notes_on_the_results": {"notes": ["Without the coupling, neither edge is a threefold level that lies clear of the other bands, so no split-off energy is given.", "The remaining notes are on the crystal's structure and ground state.", "Its volume ends 8% smaller than in the measured structure from which it began. The calculation leaves out thermal and zero-point expansion."]}, "run_times": {"this_property": ["r²SCAN single point, 2 runs (44 atoms): 7 s (24 k-points) and 13 s (100 k-points) on 16 vCPUs (AMD EPYC).", "r²SCAN single point with band energies, 3 runs (44 atoms, 24 k-points): from 8 s (bands at 15 k-points) to 16 s (bands at 103 k-points) on 16 vCPUs, summing to 38 s.", "r²SCAN+SOC single point with band energies (44 atoms, 24 k-points, with a search for the band edges over many further k-points): 18 s on 16 vCPUs (Intel Xeon).", "Together these used 20 vCPU-minutes."]}}